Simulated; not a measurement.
{"formula": "NaBeCl3", "space_group": "P-1", "property": "band gap", "method": {"name": "HSE06, without phonons or spin–orbit coupling, but for the values that name the coupling", "program": "dft"}, "notes": ["HSE06's band edges were sought on its k-mesh, at points where the ground state's bands lie at or near their edges, and where its own levels pointed to a narrower gap. So a place that symmetry doesn't fix is usually taken from those bands, and is only rough.", "Coordinates of k are in the reciprocal axes of the conventional cell."], "values": {"band_gap_eV": 7.09, "gap_type": "indirect", "valence_top_at": "near k = (0, 0.33, −0.33)", "conduction_bottom_at": "Γ", "least_direct_gap_eV": 7.15, "least_direct_gap_at": "Γ", "band_gap_with_spin_orbit_eV": 7.09}, "structure": {"cell": {"a": 6.581, "b": 6.63, "c": 6.907, "alpha": 67.94, "beta": 61.09, "gamma": 61.88}, "sites": [["Na", "2i", 0.0595, 0.246, 0.2456], ["Be", "2i", 0.2933, 0.1421, 0.6409], ["Cl", "2i", 0.048, 0.8187, 0.3016], ["Cl", "2i", 0.3091, 0.3312, 0.7925], ["Cl", "2i", 0.4912, 0.2064, 0.2926]], "relaxed_in": "r²SCAN+rVV10", "starting_structure": "a calculated one from the Alexandria database"}, "ground_state": {"method": "r²SCAN+rVV10", "program": "dft", "energy_above_hull_meV_per_atom": 26, "band_gap_eV": 6.31, "magnetic_order": "none"}, "notes_on_the_results": {"notes": ["Spin–orbit coupling doesn't change the gap in r²SCAN on this structure, and so is taken not to change HSE06's."], "on_the_method": {"known_error": "In our tests on 19 halides to which it gave over 6 eV, HSE06 was 2 eV narrower than the measured gap on average."}}, "run_times": {"this_property": ["HSE06 single point with band energies (10 atoms, 3×3×3 k-mesh, bands at 8 k-points): 14 s on 16 vCPUs (Intel Xeon).", "r²SCAN single point (10 atoms, 48 k-points): 12 s on 4 vCPUs (Intel Xeon).", "r²SCAN single point (10 atoms, 210 k-points): 8 s on 16 vCPUs (Intel Xeon).", "r²SCAN single point with band energies (10 atoms, 48 k-points, bands at 176 k-points): 11 s on 16 vCPUs (Intel Xeon).", "r²SCAN single point with band energies (10 atoms, 48 k-points, bands at 22 k-points): 12 s on 4 vCPUs (Intel Xeon).", "r²SCAN+SOC single point with band energies (10 atoms, 48 k-points, with a search for the band edges over many further k-points): 10 s on 16 vCPUs (Intel Xeon).", "Together these used 13 vCPU-minutes.", "Of these, the runs added for a study of the band edges with spin–orbit coupling (methods run: r²SCAN, r²SCAN+SOC) used 9.3 vCPU-minutes.", "A calculation may also rest on runs that weren't added for it."]}}